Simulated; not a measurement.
{"material": "amorphous SiO₂/largely crystalline HfO₂ with an oxide layer of 50% Tm and 50% Y", "family": "dipole layers between amorphous silica and largely crystalline hafnia", "design": {"dopant": "Y", "codopant": "Tm", "share": 50}, "added_cations_1e14_per_cm2": {"Tm": 3.63, "Y": 3.63}, "method": "Learned potentials made this structure. NEP89 quenched the two films, and PET-MAD relaxed them, and then, with every mass set to 25 u, melted the middle of the stack at 5000 K, held it at 3200 K for 4.5 ps, cooled it to 1400 K in 9 ps and then to 100 K, and relaxed it. r²SCAN in our DFT code at 500 eV (PAW, Γ point, dipole correction) then relaxed it for up to 12 steps, towards 0.12 eV/Å. Atoms tagged 0 stayed where the potentials put them, and those tagged 2 moved as one body. The undoped stacks' and crystalline oxides' values were calculated beforehand in our DFT code, with the same PAW files. A threshold shift is the vacuum step of a blank, which is the same stack with a layer of HfO₂, less this stack's. The learned potential is poor for open 4f shells, so it melted Lu in place of Tm, and only the DFT relaxation tells the two apart. There Tm is trivalent, with its 4f electrons held in the core, so their levels are left out of the gap.", "check_against_measurements": "This method missed its check: for six elements, differences between mean shifts were 0.32 V off, where 0.25 was allowed and predicting no change gives 0.44. That supports a large change's direction, and not its size. The other quantities are unchecked. No measured shift was compared for Tm. Measured with Y alone, in other stacks: −0.14 V for 0.1 nm of its oxide, and −0.22 V for 0.7 nm (Zheng et al., IEEE Transactions on Electron Devices, 2022).", "limits": "There is no silicon channel, gate metal or fixed charge, and the layer was put at the interface by hand. The potentials have no explicit long-range electrostatics. PET-MAD's energies favour large dipoles more than r²SCAN's do, so it probably exaggerates differences between layers. The slab's free faces can set its gap. The melt's height is fixed by an assumed volume for each oxide, which the added thickness mostly repeats.", "note": "This is one small glass. Its step scatters from glass to glass by 0.6 to 1.2 V, depending on the layer, so only the mean of many is a prediction. A state's shares are as our DFT code divides it among the atoms, and another division would give other shares.", "caution": "Some of these results are doubtful; see the notes after them.", "zero_of_the_shifts": "The blank only adds HfO₂ to HfO₂, which should shift nothing, yet its vacuum step lies 0.26 ± 0.05 V from that of the stack with no layer, for an unknown cause. So the zero of these shifts is unsure by about that much, and those from the blank were mostly more negative than the measured ones.", "threshold_shift_of_all_cells_V": {"mean": -0.305, "standard_error": 0.077, "cells": 127, "mean_from_the_stack_with_no_layer": -0.043}, "r2SCAN": {"vacuum_step_hafnia_less_silica_eV": -2.056, "slab_gap_eV": 4.209, "highest_filled_state_shares": {"O": 0.95, "Si": 0.02, "Hf": 0.02, "Y": 0.0, "Tm": 0.0}, "lowest_empty_state_shares": {"O": 0.39, "Si": 0.0, "Hf": 0.61, "Y": 0.0, "Tm": 0.0}, "threshold_shift_V": 1.288, "largest_force_left_eV_per_angstrom": 0.082, "dopants": {"Tm": {"effective_coordination_number": 5.36, "oxygen_bond_angstrom": 2.216, "share_of_its_oxygens_on_Si": 0.42, "share_of_its_oxygens_on_Hf": 0.58}, "Y": {"effective_coordination_number": 5.23, "oxygen_bond_angstrom": 2.26, "share_of_its_oxygens_on_Si": 0.27, "share_of_its_oxygens_on_Hf": 0.68}}, "Si_O_Si_bridges": 42, "oxygens_on_one_Si": 12, "O_O_bonds": 0}, "structure_from_the_learned_potentials": {"cell_angstrom": [10.5, 10.5, 29.0], "elements": "O Si Si O O Si Si O O Si O O O O O O Si Si O O O O O Si O O O O O Si O O Si Si Si O O O O O Si O Si O O Si O Si O O O O O O Si Si Si O Si O Si O O O O O Si Si Si O O O O O Hf O O O O O Hf O Hf O Hf O O O O Hf O O O O O Hf O Hf Hf O Hf O O Hf Hf O O O O Hf O O Hf O O Hf Hf O Hf Hf O Hf Hf O O O Hf O O O O Hf O Hf O O Hf Hf O O O O O O Y Y Tm Tm O O O O O Y Tm O Tm O O Y O O O O", "tags": "10001001011011011111001100001111101001110010110010011001110010110010011122221221212122121122222112222121121211221221121211111121211221122211111111111111111111111111", "positions_angstrom": [[10.487, 3.383, 13.598], [0.858, 0.258, 6.482], [0.683, 7.931, 6.134], [0.767, 7.976, 7.764], [6.421, 0.258, 11.698], [5.648, 7.048, 6.389], [1.409, 3.101, 6.547], [3.83, 3.105, 11.787], [6.904, 7.275, 5.336], [3.423, 2.46, 13.214], [8.799, 9.042, 12.169], [8.52, 2.298, 8.01], [4.322, 10.006, 10.267], [3.44, 8.363, 12.127], [2.857, 6.079, 7.854], [1.992, 1.717, 13.017], [2.252, 8.355, 13.237], [5.833, 0.09, 10.241], [0.841, 8.578, 12.45], [2.08, 8.864, 9.88], [10.346, 3.455, 6.289], [1.143, 9.414, 5.6], [4.608, 1.601, 13.884], [10.078, 8.466, 11.387], [4.306, 6.373, 5.733], [8.108, 4.556, 6.788], [7.948, 8.412, 7.421], [8.141, 2.042, 5.536], [8.252, 6.088, 9.125], [7.368, 2.44, 9.173], [10.018, 6.885, 10.926], [3.969, 7.23, 9.872], [4.767, 4.4, 11.444], [8.178, 8.204, 5.8], [3.504, 8.627, 10.531], [1.36, 10.481, 8.005], [1.685, 6.778, 5.606], [0.869, 2.854, 10.926], [6.604, 9.402, 9.433], [2.181, 6.947, 14.117], [8.206, 0.493, 6.09], [6.148, 6.028, 7.537], [7.784, 3.448, 11.74], [6.993, 0.261, 7.185], [8.227, 4.78, 14.825], [0.558, 2.27, 12.457], [1.627, 2.932, 8.134], [8.802, 3.104, 6.613], [10.181, 9.276, 9.935], [5.395, 8.51, 7.118], [6.852, 3.969, 9.039], [8.739, 4.727, 11.486], [4.564, 4.81, 9.879], [9.749, 0.4, 6.604], [2.838, 5.842, 6.26], [1.128, 3.751, 9.579], [9.337, 5.597, 10.236], [6.276, 3.923, 11.659], [6.639, 9.308, 7.853], [1.596, 1.596, 5.914], [9.527, 3.786, 14.905], [2.412, 4.269, 5.974], [4.509, 5.539, 12.54], [6.075, 1.453, 9.345], [9.667, 7.594, 5.611], [8.064, 9.692, 5.095], [3.381, 5.797, 9.375], [0.899, 9.18, 8.855], [7.376, 5.182, 8.105], [10.232, 4.563, 9.327], [8.903, 2.482, 15.716], [2.108, 4.988, 9.998], [4.627, 6.501, 22.093], [4.297, 8.251, 23.904], [3.149, 10.001, 23.478], [7.106, 4.751, 23.858], [3.738, 10.262, 17.014], [9.55, 8.254, 23.901], [7.149, 10.005, 21.899], [2.902, 5.142, 16.522], [0.485, 1.252, 22.372], [1.004, 1.256, 16.094], [5.742, 4.751, 22.38], [0.711, 8.312, 20.232], [3.152, 3.001, 23.476], [1.854, 4.757, 23.854], [3.058, 3.639, 14.318], [7.155, 6.495, 21.897], [7.873, 2.574, 13.091], [7.195, 9.754, 19.75], [4.625, 3.001, 22.085], [4.623, 10.004, 22.094], [9.876, 6.505, 22.089], [1.852, 1.252, 23.844], [9.549, 4.757, 23.905], [4.898, 1.233, 18.128], [6.012, 8.15, 20.309], [8.405, 6.502, 23.482], [5.74, 1.254, 22.383], [9.547, 1.247, 23.9], [8.403, 3.002, 23.487], [0.941, 10.041, 18.262], [1.899, 3.005, 21.892], [2.075, 2.908, 19.661], [4.451, 4.619, 17.772], [7.155, 3.002, 21.9], [3.204, 8.245, 19.473], [9.875, 3.006, 22.096], [3.34, 2.772, 17.785], [2.14, 10.05, 19.85], [9.869, 10.002, 22.083], [7.108, 8.251, 23.85], [9.773, 4.688, 18.715], [1.899, 9.999, 21.891], [1.904, 6.501, 21.892], [7.129, 3.189, 19.812], [7.086, 6.432, 19.707], [4.294, 1.256, 23.904], [4.488, 8.303, 17.635], [3.151, 6.5, 23.479], [3.153, 4.941, 19.371], [8.151, 0.383, 12.663], [1.994, 6.554, 19.794], [5.783, 9.82, 18.355], [0.736, 4.717, 20.26], [0.868, 1.309, 20.254], [0.49, 4.756, 22.377], [5.538, 6.449, 18.104], [1.856, 8.254, 23.849], [10.404, 8.375, 16.47], [8.423, 8.01, 19.602], [8.403, 10.001, 23.48], [7.106, 1.256, 23.859], [10.036, 8.538, 18.448], [3.388, 1.12, 19.684], [4.296, 4.747, 23.899], [0.489, 8.255, 22.374], [5.738, 8.253, 22.38], [8.456, 4.87, 20.194], [6.336, 1.242, 20.057], [5.907, 4.788, 20.27], [8.674, 2.926, 18.582], [0.506, 6.473, 18.357], [2.724, 7.836, 16.879], [5.122, 10.233, 14.921], [1.136, 6.558, 16.103], [1.778, 9.806, 16.179], [6.817, 2.536, 14.979], [2.737, 9.485, 14.307], [5.5, 4.716, 15.856], [7.212, 0.319, 14.388], [5.802, 3.149, 18.281], [5.55, 8.046, 15.881], [7.019, 6.204, 16.117], [3.878, 5.568, 14.477], [0.133, 4.522, 15.914], [1.912, 3.15, 16.127], [8.146, 2.316, 10.6], [5.748, 1.327, 16.351], [9.871, 1.41, 17.522], [8.243, 5.904, 17.88], [10.028, 1.062, 12.414], [0.744, 3.182, 18.177], [8.757, 10.222, 18.489]]}, "structure_after_r2SCAN": {"cell_angstrom": [10.5, 10.5, 29.0], "elements": "O Si Si O O Si Si O O Si O O O O O O Si Si O O O O O Si O O O O O Si O O Si Si Si O O O O O Si O Si O O Si O Si O O O O O O Si Si Si O Si O Si O O O O O Si Si Si O O O O O Hf O O O O O Hf O Hf O Hf O O O O Hf O O O O O Hf O Hf Hf O Hf O O Hf Hf O O O O Hf O O Hf O O Hf Hf O Hf Hf O Hf Hf O O O Hf O O O O Hf O Hf O O Hf Hf O O O O O O Y Y Tm Tm O O O O O Y Tm O Tm O O Y O O O O", "tags": "10001001011011011111001100001111101001110010110010011001110010110010011122221221212122121122222112222121121211221221121211111121211221122211111111111111111111111111", "positions_angstrom": [[10.609, 3.415, 13.536], [0.858, 0.258, 6.482], [0.683, 7.931, 6.134], [0.767, 7.976, 7.764], [6.377, 0.242, 11.69], [5.648, 7.048, 6.389], [1.409, 3.101, 6.547], [3.922, 3.147, 11.604], [6.904, 7.275, 5.336], [3.524, 2.576, 13.059], [8.815, 9.069, 12.131], [8.52, 2.298, 8.01], [4.301, 10.059, 10.137], [3.529, 8.372, 11.988], [2.857, 6.079, 7.854], [2.111, 1.78, 12.928], [2.325, 8.422, 13.063], [5.821, 0.108, 10.21], [0.885, 8.664, 12.356], [2.078, 8.811, 9.856], [10.346, 3.455, 6.289], [1.143, 9.414, 5.6], [4.737, 1.749, 13.729], [10.095, 8.51, 11.341], [4.306, 6.373, 5.733], [8.108, 4.556, 6.788], [7.948, 8.412, 7.421], [8.141, 2.042, 5.536], [8.271, 6.089, 9.105], [7.369, 2.442, 9.156], [10.053, 6.931, 10.888], [4.058, 7.266, 9.752], [4.853, 4.455, 11.32], [8.178, 8.204, 5.8], [3.552, 8.645, 10.4], [1.36, 10.481, 8.005], [1.685, 6.778, 5.606], [0.902, 2.881, 10.878], [6.62, 9.416, 9.435], [2.24, 7.024, 13.928], [8.206, 0.493, 6.09], [6.148, 6.028, 7.537], [7.853, 3.488, 11.685], [6.993, 0.261, 7.185], [8.338, 4.902, 14.574], [0.646, 2.285, 12.398], [1.627, 2.932, 8.134], [8.802, 3.104, 6.613], [10.176, 9.335, 9.907], [5.395, 8.51, 7.118], [6.852, 3.969, 9.039], [8.836, 4.731, 11.415], [4.66, 4.85, 9.757], [9.749, 0.4, 6.604], [2.838, 5.842, 6.26], [1.192, 3.789, 9.553], [9.402, 5.638, 10.179], [6.355, 3.998, 11.649], [6.639, 9.308, 7.853], [1.596, 1.596, 5.914], [9.564, 3.844, 14.761], [2.412, 4.269, 5.974], [4.549, 5.629, 12.358], [6.075, 1.472, 9.337], [9.667, 7.594, 5.611], [8.064, 9.692, 5.095], [3.44, 5.82, 9.337], [0.899, 9.18, 8.855], [7.376, 5.182, 8.105], [10.333, 4.648, 9.272], [8.896, 2.584, 15.576], [2.204, 4.992, 10.015], [4.731, 6.506, 21.782], [4.401, 8.255, 23.592], [3.252, 10.006, 23.167], [7.21, 4.756, 23.546], [3.787, 10.267, 16.786], [9.654, 8.258, 23.59], [7.253, 10.009, 21.587], [3.003, 5.204, 16.314], [0.589, 1.256, 22.06], [1.066, 1.31, 15.846], [5.846, 4.755, 22.068], [0.806, 8.322, 19.938], [3.256, 3.005, 23.164], [1.958, 4.761, 23.543], [3.172, 3.788, 14.108], [7.258, 6.5, 21.585], [7.967, 2.62, 13.03], [7.272, 9.751, 19.443], [4.729, 3.006, 21.774], [4.727, 10.008, 21.782], [9.98, 6.509, 21.777], [1.956, 1.256, 23.533], [9.653, 4.761, 23.593], [4.988, 1.222, 17.868], [6.1, 8.152, 20.008], [8.509, 6.506, 23.17], [5.844, 1.258, 22.071], [9.651, 1.252, 23.588], [8.507, 3.007, 23.175], [1.002, 10.059, 17.987], [2.003, 3.01, 21.58], [2.176, 2.912, 19.366], [4.558, 4.625, 17.528], [7.259, 3.006, 21.588], [3.295, 8.243, 19.18], [9.979, 3.01, 21.784], [3.446, 2.789, 17.506], [2.232, 10.056, 19.542], [9.973, 10.006, 21.772], [7.212, 8.256, 23.538], [9.876, 4.704, 18.399], [2.003, 10.003, 21.579], [2.008, 6.505, 21.58], [7.23, 3.198, 19.506], [7.171, 6.446, 19.385], [4.398, 1.26, 23.592], [4.528, 8.315, 17.324], [3.255, 6.505, 23.168], [3.251, 4.94, 19.118], [8.201, 0.447, 12.542], [2.09, 6.558, 19.489], [5.883, 9.794, 18.033], [0.817, 4.733, 19.956], [0.954, 1.31, 19.956], [0.594, 4.76, 22.065], [5.617, 6.478, 17.801], [1.96, 8.258, 23.537], [10.468, 8.408, 16.2], [8.507, 8.018, 19.323], [8.507, 10.005, 23.169], [7.209, 1.26, 23.547], [10.109, 8.548, 18.179], [3.474, 1.128, 19.41], [4.4, 4.752, 23.587], [0.593, 8.259, 22.062], [5.841, 8.257, 22.068], [8.538, 4.899, 19.862], [6.416, 1.24, 19.753], [5.99, 4.793, 19.947], [8.802, 2.92, 18.353], [0.588, 6.5, 18.082], [2.747, 7.875, 16.62], [5.196, 10.268, 14.602], [1.172, 6.592, 15.848], [1.819, 9.846, 15.917], [6.77, 2.661, 14.838], [2.854, 9.576, 14.079], [5.629, 4.705, 15.61], [7.31, 0.328, 14.254], [5.934, 3.14, 17.961], [5.486, 7.968, 15.512], [7.112, 6.278, 15.812], [4.013, 5.75, 14.322], [0.143, 4.568, 15.818], [1.975, 3.206, 15.868], [8.156, 2.296, 10.583], [5.801, 1.29, 16.101], [9.939, 1.412, 17.264], [8.33, 5.957, 17.57], [10.124, 1.071, 12.392], [0.85, 3.187, 17.905], [8.833, 10.223, 18.211]]}, "notes_on_the_results": {"known_limit": "Where our DFT code holds a lanthanide's 4f shell in the core, it uses pslibrary's PAW files with an added f projector. That projector was set by agreement with VASP, so a repeat in VASP isn't wholly independent. "}, "run_times": ["melt and quench of 2 cells with the learned potential PET-MAD, 64 runs (164 atoms): 2,358 to 5,002 s each on 4 vCPUs (AMD EPYC, Intel Xeon).", "r²SCAN relaxation in our DFT code, 128 runs (164 atoms): 153 to 1,364 s each on 16 vCPUs (AMD EPYC, Intel Xeon).", "HSE06 single point in our DFT code, 4 runs (164 atoms): 832 to 1,126 s each on 16 vCPUs (AMD EPYC, Intel Xeon)."]}